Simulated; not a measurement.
{"formula": "Ni5Pd12Pt", "space_group": "C2/m", "property": "relaxed structure and formation energy", "method": {"name": "r²SCAN", "program": "dft", "known_error": "On magnetic metals in our tests, it missed measured formation enthalpies by 0.08 eV per atom and volumes by 2% on average. Its competing phases and elements may have used any of our builds. Put on one zero, their energies agreed within 0.13 meV per atom in nine of ten, but about one magnetic run in fifty ended in another state."}, "notes": ["A learned potential took the relaxation's first steps, and DFT finished it. No distortion of lower symmetry was looked for, except any that an order of spins or orbitals brings, so the crystal may be unstable against one.", "The values with spin–orbit coupling rest on a further run, with no atom moved and the spins started along c. All the others leave it out.", "The hull is built from a list of measured and predicted phases of these elements, in the same method. Most of those were relaxed by a learned potential and then loosely by DFT, which in a few left the potential's cell as it was.", "In our tests the cohesive energies of 22 transition metals missed by 0.4 eV per atom on average, and a compound carries its elements' errors in proportion.", "The states at the Fermi level are averaged over about 0.1 eV.", "A label such as Ni1 counts that element's sites, in the structure's order.", "The formation energy is relative to ferromagnetic fcc Ni, fcc Pd (ferromagnetic in r²SCAN, unlike the real metal; the moments lower that metal by about 10 meV per Pd atom) and fcc Pt.", "Our list of phases has no other structure of this formula, so none was compared.", "r²SCAN can give a metal moments that are too large, or that the real one lacks, and can choose the wrong order."], "values": {"formation_energy_eV_per_atom": 0.006, "energy_above_hull_meV_per_atom": 41, "cohesive_energy_eV_per_atom": 4.34, "band_gap_eV": 0.0, "states_at_fermi_level_per_eV_per_atom": 0.79, "unenhanced_sommerfeld_coefficient_mJ_per_K2_per_mol_of_atoms": 1.86, "density_g_per_cm3": 11.61, "volume_Å3_per_atom": 14.03, "magnetic_order": "ferromagnetic", "kind_of_order_is_decided_in_this_method": true, "net_moment_μB_per_formula_unit": 9.15, "formation_energy_with_spin_orbit_eV_per_atom": 0.006, "band_gap_with_spin_orbit_eV": 0.0, "states_at_fermi_level_with_spin_orbit_per_eV_per_atom": 0.78, "dimensions_of_bonding": 3, "is_polar": false, "nearest_neighbours_Å": {"Pd–Pd": 2.64, "Ni–Pd": 2.65, "Pd–Pt": 2.69}, "neighbours": {"Ni1 and Ni2": "10 Pd at 2.65 to 2.79 Å and 2 Ni at 2.70 to 2.78 Å [cuboctahedron]", "Ni3": "10 Pd at 2.66 to 2.82 Å, 1 Pt at 2.71 Å and 1 Ni at 2.78 Å [cuboctahedron]", "Pd1": "2 Pt at 2.69 Å, 3 Ni (2 at 2.70 and 1 at 2.75 Å) and 7 Pd at 2.71 to 2.76 Å [cuboctahedron]", "Pd2": "7 Pd at 2.66 to 2.78 Å, 4 Ni at 2.66 Å and 1 Pt at 2.81 Å [cuboctahedron]", "Pd3": "7 Pd at 2.64 to 2.76 Å and 5 Ni (1 at 2.65, 3 at 2.66 and 1 at 2.82 Å) [cuboctahedron]", "Pd4": "4 Ni at 2.65 to 2.79 Å, 7 Pd at 2.66 to 2.78 Å and 1 Pt at 2.71 Å [cuboctahedron]", "Pt": "10 Pd (4 at 2.69, 4 at 2.71 and 2 at 2.81 Å) and 2 Ni at 2.71 Å [cuboctahedron]"}, "lowest_mixture_of_other_formulas": [{"formula": "NiPd3", "space_group": "P4/mmm", "share_of_atoms": 0.889, "formation_energy_eV_per_atom": -0.023, "structure_is_by_analogy": true}, {"formula": "NiPt", "space_group": "P4/mmm", "share_of_atoms": 0.111, "formation_energy_eV_per_atom": -0.132, "structure_is_from": "the Materials Project"}], "energy_above_that_mixture_meV_per_atom": 41}, "structure": {"cell": {"a": 13.895, "b": 8.272, "c": 4.607, "beta": 107.53}, "sites": [["Ni", "2a", 0, 0, 0], ["Ni", "4i", 0.1655, 0, 0.4936], ["Ni", "4i", 0.3335, 0, 0.0064], ["Pd", "4g", 0, 0.3329, 0], ["Pd", "4h", 0, 0.1608, 0.5], ["Pd", "8j", 0.1663, 0.1594, 0.9963], ["Pd", "8j", 0.1695, 0.3377, 0.4979], ["Pt", "2d", 0, 0.5, 0.5]], "relaxed_in": "r²SCAN", "before_relaxation": {"source": "a calculated one from the Alexandria database", "space_group": "C2/m", "cell": {"a": 14.032, "b": 8.265, "c": 4.691, "beta": 108.04}, "sites": [["Ni", "2a", 0, 0, 0], ["Ni", "4i", 0.166, 0, 0.497], ["Ni", "4i", 0.3332, 0, 0.0019], ["Pd", "4g", 0, 0.3328, 0], ["Pd", "4h", 0, 0.1599, 0.5], ["Pd", "8j", 0.1671, 0.1612, 0.9972], ["Pd", "8j", 0.169, 0.3363, 0.4978], ["Pt", "2d", 0, 0.5, 0.5]]}}, "run_times": {"relaxation_and_ground_state": ["The learned potential PET-OMat, first guess at the structure, which DFT may not use (18 atoms): 10 s on 4 vCPUs (Intel Xeon).", "r²SCAN single point (18 atoms, 45 k-points, spin-polarised): 48 s on 4 vCPUs (Intel Xeon).", "r²SCAN single point, 37 runs: from 17 s (18 atoms, 189 k-points, light settings) to 9.8 min (72 atoms, 96 k-points, spin-polarised) on 16 vCPUs (Intel Xeon), summing to 1.8 h.", "r²SCAN relaxation, 8 runs (spin-polarised): from 44 s (18 atoms, 144 k-points, 2 steps) to 22 min (72 atoms, 48 k-points, 14 steps) on 16 vCPUs (Intel Xeon), summing to 56 min.", "r²SCAN single point with band energies (18 atoms, 864 k-points, bands at 222 k-points, spin-polarised): 4.6 min on 16 vCPUs (Intel Xeon).", "r²SCAN single point with density of states (18 atoms, 75 k-points, 600-point k-mesh for the density of states, spin-polarised): 74 s on 16 vCPUs (Intel Xeon).", "r²SCAN+SOC single point with density of states (18 atoms, 75 k-points, 600-point k-mesh for the density of states): 4.3 min on 16 vCPUs (Intel Xeon).", "Together these used 47 vCPU-hours."]}}